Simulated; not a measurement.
{"material": "amorphous SiO₂/largely crystalline HfO₂ with an oxide layer of 75% B and 25% In", "family": "dipole layers between amorphous silica and largely crystalline hafnia", "design": {"dopant": "B", "codopant": "In", "share": 25}, "added_cations_1e14_per_cm2": {"B": 5.44, "In": 1.81}, "method": "Learned potentials made this structure. NEP89 quenched the two films, and PET-MAD relaxed them, and then, with every mass set to 25 u, melted the middle of the stack at 5000 K, held it at 3200 K for 4.5 ps, cooled it to 1400 K in 9 ps and then to 100 K, and relaxed it. r²SCAN at 500 eV (PAW, Γ point, dipole correction) then relaxed it for up to 12 steps, towards 0.12 eV/Å. Atoms tagged 0 stayed where the potentials put them, and those tagged 2 moved as one body. The undoped stacks' and crystalline oxides' values were calculated beforehand in the DFT code, with the same PAW files. A threshold shift is the vacuum step of a blank, which is the same stack with a layer of HfO₂, less this stack's.", "check_against_measurements": "This method missed its check: for six elements, differences between mean shifts were 0.32 V off, where 0.25 was allowed and predicting no change gives 0.44. That supports a large change's direction, and not its size. The other quantities are unchecked. No measured shift was compared for B. No measured shift was compared for In.", "limits": "There is no silicon channel, gate metal or fixed charge, and the layer was put at the interface by hand. The potentials have no explicit long-range electrostatics. PET-MAD's energies favour large dipoles more than r²SCAN's do, so it probably exaggerates differences between layers. The slab's free faces can set its gap. The melt's height is fixed by an assumed volume for each oxide, which the added thickness mostly repeats.", "note": "This is one small glass. Its step scatters from glass to glass by 0.6 to 1.2 V, depending on the layer, so only the mean of many is a prediction. A state's shares are as the DFT code divides it among the atoms, and another division would give other shares.", "zero_of_the_shifts": "The blank only adds HfO₂ to HfO₂, which should shift nothing, yet its vacuum step lies 0.26 ± 0.05 V from that of the stack with no layer, for an unknown cause. So the zero of these shifts is unsure by about that much, and those from the blank were mostly more negative than the measured ones. This layer's mean shift is negative from the blank and positive from the stack with no layer, so the calculation doesn't show which way it moves a threshold.", "threshold_shift_of_all_cells_V": {"mean": -0.153, "standard_error": 0.076, "cells": 126, "mean_from_the_stack_with_no_layer": 0.111}, "r2SCAN": {"vacuum_step_hafnia_less_silica_eV": -1.275, "slab_gap_eV": 3.649, "highest_filled_state_shares": {"Si": 0.0, "O": 0.95, "Hf": 0.04, "B": 0.01, "In": 0.0}, "lowest_empty_state_shares": {"Si": 0.06, "O": 0.53, "Hf": 0.04, "B": 0.01, "In": 0.37}, "threshold_shift_V": -0.199, "largest_force_left_eV_per_angstrom": 0.294, "dopants": {"B": {"effective_coordination_number": 3.14, "oxygen_bond_angstrom": 1.39, "share_of_its_oxygens_on_Si": 0.17, "share_of_its_oxygens_on_Hf": 0.72}, "In": {"effective_coordination_number": 4.13, "oxygen_bond_angstrom": 2.093, "share_of_its_oxygens_on_Si": 0.75, "share_of_its_oxygens_on_Hf": 0.12}}, "Si_O_Si_bridges": 43, "oxygens_on_one_Si": 10, "O_O_bonds": 0}, "structure_from_the_learned_potentials": {"cell_angstrom": [10.5, 10.5, 29.0], "elements": "Si Si O O O O O Si O O Si O O O Si O O O Si O O Si Si O O O O Si O O O O Si O Si O Si O Si O O O O O Si O Si Si Si O O Si Si O O O O O O Si O O O O O Si O Si Si O Si O O O O Hf O Hf Hf Hf O O O O O O Hf Hf Hf O O O Hf Hf Hf O O O O O Hf O O O O Hf Hf O O Hf O Hf O O O Hf Hf O O O Hf Hf O O Hf O Hf Hf O Hf O Hf O O O O O O O O O O O O O O O B B O B In B In O O B O O O O O O B", "tags": "00011101010000001100100100011011000111101101111110000000010110110001011022212212211211211212211211212222111122221212121212111122212211111111222211111111111111111111", "positions_angstrom": [[7.484, 8.54, 6.325], [7.099, 0.85, 6.314], [1.597, 6.34, 5.983], [4.849, 1.081, 13.362], [8.643, 6.583, 15.018], [8.52, 9.225, 11.635], [4.735, 9.194, 8.992], [2.22, 8.587, 11.92], [6.748, 2.186, 5.447], [7.806, 1.265, 11.527], [2.865, 2.581, 6.45], [6.34, 3.605, 7.558], [8.898, 7.745, 6.372], [1.711, 3.65, 6.013], [1.023, 4.974, 6.624], [5.766, 0.5, 7.213], [2.938, 4.514, 12.488], [4.109, 1.605, 10.273], [5.43, 6.338, 6.089], [4.28, 2.982, 5.81], [5.048, 5.75, 12.04], [6.027, 9.98, 8.464], [9.657, 0.68, 8.144], [10.138, 2.909, 11.78], [5.428, 6.012, 7.704], [2.886, 7.628, 7.94], [1.308, 4.886, 8.226], [4.473, 4.499, 13.024], [1.561, 6.11, 10.48], [9.919, 5.189, 6.433], [6.677, 10.456, 9.871], [8.844, 4.705, 13.527], [6.574, 5.019, 8.341], [10.076, 2.051, 8.938], [5.82, 3.424, 6.017], [1.709, 2.919, 10.237], [8.171, 10.457, 10.649], [4.313, 10.13, 15.318], [1.942, 5.728, 12.034], [6.456, 7.503, 5.659], [4.023, 4.236, 9.872], [10.008, 4.568, 9.87], [7.07, 8.876, 7.873], [2.548, 7.129, 12.563], [5.252, 4.67, 10.823], [6.56, 4.879, 9.936], [10.24, 3.916, 13.093], [4.385, 10.033, 13.699], [9.642, 8.489, 12.546], [3.097, 2.569, 8.049], [2.08, 8.963, 5.854], [1.762, 10.338, 6.684], [2.645, 7.499, 6.335], [8.332, 1.097, 7.334], [2.472, 10.2, 8.128], [7.482, 9.965, 5.513], [10.321, 6.966, 8.383], [2.665, 8.764, 10.38], [4.007, 6.961, 5.646], [0.508, 5.738, 9.317], [3.046, 9.642, 12.864], [2.395, 1.121, 5.929], [9.25, 10.258, 9.425], [0.589, 5.244, 12.699], [0.201, 0.15, 7.013], [9.241, 6.435, 7.262], [7.943, 5.784, 7.953], [0.078, 3.045, 10.185], [3.154, 8.936, 8.862], [0.601, 8.709, 11.87], [3.223, 2.788, 9.639], [5.884, 4.93, 5.361], [5.543, 4.167, 21.623], [5.545, 7.668, 21.616], [8.07, 0.674, 21.817], [9.084, 8.551, 15.754], [8.067, 7.672, 21.814], [4.286, 0.667, 23.2], [2.837, 1.576, 18.202], [9.536, 4.17, 23.212], [2.816, 7.664, 21.807], [1.174, 7.2, 17.402], [9.378, 2.562, 19.769], [0.296, 0.68, 21.618], [6.911, 2.459, 20.049], [1.687, 2.686, 19.963], [4.288, 4.165, 23.205], [1.501, 3.695, 16.053], [6.802, 6.536, 16.297], [5.576, 2.419, 23.58], [5.599, 7.752, 17.466], [0.292, 4.168, 21.629], [9.536, 7.67, 23.201], [3.593, 4.104, 19.732], [5.94, 0.759, 19.411], [3.137, 2.413, 23.634], [1.31, 9.456, 19.99], [2.806, 2.032, 16.155], [0.328, 9.422, 23.563], [8.025, 0.914, 18.781], [1.704, 9.418, 22.096], [0.294, 7.666, 21.618], [2.82, 0.67, 21.809], [3.137, 9.415, 23.621], [9.208, 9.178, 19.734], [9.951, 0.459, 19.688], [0.193, 4.109, 19.409], [8.316, 7.45, 17.41], [8.386, 5.925, 23.633], [9.54, 0.671, 23.203], [5.547, 0.678, 21.621], [1.7, 2.418, 22.108], [1.946, 5.625, 19.991], [5.576, 9.418, 23.567], [4.491, 0.218, 18.072], [6.952, 5.92, 22.105], [8.594, 7.37, 19.392], [8.068, 4.171, 21.826], [4.64, 5.624, 19.275], [3.138, 5.92, 23.631], [5.27, 7.448, 19.494], [6.955, 9.422, 22.104], [5.635, 9.052, 13.344], [4.618, 4.001, 14.502], [3.923, 8.996, 16.974], [7.877, 3.325, 18.066], [4.285, 7.665, 23.195], [1.7, 5.915, 22.108], [8.389, 9.421, 23.632], [1.502, 7.56, 19.306], [0.326, 5.922, 23.579], [6.952, 2.421, 22.11], [0.222, 3.802, 17.491], [9.821, 9.063, 14.038], [6.378, 9.328, 19.931], [2.867, 3.677, 17.936], [4.285, 2.182, 19.575], [6.07, 2.309, 16.888], [6.598, 4.659, 16.631], [3.412, 8.097, 18.894], [8.388, 2.42, 23.639], [5.576, 5.919, 23.572], [0.328, 2.417, 23.582], [2.816, 4.166, 21.823], [0.692, 0.972, 18.132], [7.201, 8.913, 15.213], [9.095, 6.952, 12.694], [8.862, 6.071, 13.73], [6.842, 3.416, 17.184], [1.831, 5.578, 15.751], [0.859, 10.353, 17.295], [5.756, 1.447, 11.469], [8.052, 2.368, 19.113], [4.732, 2.083, 15.337], [10.056, 6.103, 19.433], [3.021, 7.584, 15.972], [2.011, 6.775, 16.362], [2.171, 10.068, 17.168], [7.009, 6.347, 19.936], [0.43, 3.248, 14.397], [10.272, 9.716, 16.837], [5.901, 7.058, 14.611], [5.403, 3.472, 11.981], [6.257, 8.342, 14.351]]}, "structure_after_r2SCAN": {"cell_angstrom": [10.5, 10.5, 29.0], "elements": "Si Si O O O O O Si O O Si O O O Si O O O Si O O Si Si O O O O Si O O O O Si O Si O Si O Si O O O O O Si O Si Si Si O O Si Si O O O O O O Si O O O O O Si O Si Si O Si O O O O Hf O Hf Hf Hf O O O O O O Hf Hf Hf O O O Hf Hf Hf O O O O O Hf O O O O Hf Hf O O Hf O Hf O O O Hf Hf O O O Hf Hf O O Hf O Hf Hf O Hf O Hf O O O O O O O O O O O O O O O B B O B In B In O O B O O O O O O B", "tags": "00011101010000001100100100011011000111101101111110000000010110110001011022212212211211211212211211212222111122221212121212111122212211111111222211111111111111111111", "positions_angstrom": [[7.484, 8.54, 6.325], [7.099, 0.85, 6.314], [1.597, 6.34, 5.983], [4.559, 1.232, 13.328], [8.194, 6.46, 14.87], [8.374, 9.366, 11.718], [4.735, 9.194, 8.992], [2.009, 8.627, 11.853], [6.748, 2.186, 5.447], [7.708, 1.386, 11.503], [2.865, 2.581, 6.45], [6.34, 3.605, 7.558], [8.898, 7.745, 6.372], [1.711, 3.65, 6.013], [1.023, 4.974, 6.624], [5.766, 0.5, 7.213], [2.782, 4.608, 12.481], [4.058, 1.66, 10.298], [5.43, 6.338, 6.089], [4.28, 2.982, 5.81], [4.875, 5.889, 11.88], [6.027, 9.98, 8.464], [9.657, 0.68, 8.144], [9.964, 2.888, 11.638], [5.428, 6.012, 7.704], [2.886, 7.628, 7.94], [1.308, 4.886, 8.226], [4.335, 4.698, 12.935], [1.482, 6.139, 10.476], [9.919, 5.189, 6.433], [6.643, 10.512, 9.851], [8.492, 4.737, 13.207], [6.574, 5.019, 8.341], [10.076, 2.051, 8.938], [5.82, 3.424, 6.017], [1.666, 2.968, 10.232], [8.099, 10.551, 10.66], [3.893, 10.058, 15.125], [1.737, 5.775, 12.046], [6.456, 7.503, 5.659], [3.964, 4.278, 9.8], [9.958, 4.586, 9.801], [7.07, 8.876, 7.873], [2.289, 7.197, 12.586], [5.167, 4.742, 10.754], [6.524, 4.888, 9.932], [9.898, 3.93, 12.901], [4.114, 10.155, 13.545], [9.464, 8.543, 12.59], [3.097, 2.569, 8.049], [2.08, 8.963, 5.854], [1.762, 10.338, 6.684], [2.645, 7.499, 6.335], [8.332, 1.097, 7.334], [2.472, 10.2, 8.128], [7.482, 9.965, 5.513], [10.321, 6.966, 8.383], [2.541, 8.728, 10.33], [4.007, 6.961, 5.646], [0.483, 5.742, 9.295], [2.802, 9.773, 12.687], [2.395, 1.121, 5.929], [9.208, 10.308, 9.459], [0.367, 5.208, 12.61], [0.201, 0.15, 7.013], [9.241, 6.435, 7.262], [7.943, 5.784, 7.953], [0.04, 3.072, 10.124], [3.154, 8.936, 8.862], [0.394, 8.781, 11.851], [3.176, 2.823, 9.631], [5.884, 4.93, 5.361], [4.472, 4.087, 21.295], [4.474, 7.588, 21.289], [7.0, 0.594, 21.49], [8.76, 8.318, 15.768], [6.997, 7.592, 21.486], [3.216, 0.587, 22.873], [2.086, 1.568, 17.81], [8.465, 4.09, 22.884], [1.746, 7.584, 21.48], [0.098, 7.291, 16.785], [8.508, 2.34, 19.577], [-0.775, 0.6, 21.291], [6.0, 2.402, 19.736], [0.756, 2.776, 19.648], [3.217, 4.085, 22.878], [0.852, 3.726, 15.865], [6.15, 6.65, 16.052], [4.506, 2.339, 23.252], [4.721, 7.698, 17.108], [-0.779, 4.088, 21.302], [8.466, 7.59, 22.873], [2.639, 4.029, 19.514], [5.037, 0.71, 19.071], [2.066, 2.333, 23.307], [0.258, 9.257, 19.587], [2.244, 2.077, 15.786], [-0.743, 9.342, 23.236], [7.1, 0.866, 18.424], [0.634, 9.338, 21.768], [-0.777, 7.586, 21.291], [1.75, 0.59, 21.482], [2.067, 9.335, 23.294], [8.062, 9.194, 19.718], [9.002, 0.293, 19.255], [-0.846, 4.011, 19.084], [7.53, 7.51, 17.295], [7.316, 5.845, 23.306], [8.469, 0.591, 22.876], [4.476, 0.598, 21.293], [0.63, 2.338, 21.781], [0.968, 5.59, 19.644], [4.505, 9.338, 23.24], [3.635, 0.167, 17.729], [5.882, 5.84, 21.778], [7.688, 7.338, 19.297], [6.997, 4.091, 21.498], [3.621, 5.609, 19.089], [2.067, 5.84, 23.304], [4.32, 7.395, 19.14], [5.884, 9.342, 21.776], [5.43, 9.279, 13.14], [4.505, 4.279, 14.436], [3.087, 8.976, 16.591], [7.234, 3.364, 17.957], [3.214, 7.585, 22.868], [0.629, 5.835, 21.78], [7.318, 9.341, 23.304], [0.561, 7.438, 18.821], [-0.744, 5.842, 23.252], [5.882, 2.341, 21.783], [-0.541, 3.826, 17.184], [9.636, 8.965, 14.144], [5.345, 9.271, 19.612], [2.106, 3.651, 17.626], [3.376, 2.11, 19.299], [5.321, 2.494, 16.86], [6.011, 4.813, 16.593], [2.443, 7.997, 18.426], [7.318, 2.34, 23.312], [4.505, 5.839, 23.245], [-0.742, 2.337, 23.255], [1.746, 4.086, 21.495], [0.035, 1.063, 17.908], [6.919, 8.776, 15.006], [8.882, 7.015, 12.625], [8.516, 6.074, 13.57], [6.171, 3.561, 17.114], [1.13, 5.588, 15.429], [0.087, 10.399, 17.155], [5.675, 1.558, 11.52], [7.201, 2.274, 18.898], [4.201, 2.352, 15.153], [9.148, 6.073, 19.044], [2.062, 7.728, 15.491], [1.116, 6.859, 15.867], [1.321, 10.09, 16.72], [6.041, 6.301, 19.596], [-0.111, 3.174, 14.226], [9.378, 9.742, 17.132], [5.416, 7.162, 14.266], [5.281, 3.606, 11.976], [5.947, 8.406, 14.09]]}, "run_times": ["melt and quench of 2 cells with the learned potential PET-MAD, 64 runs (164 atoms): 2,029 to 5,369 s each on 4 vCPUs (AMD EPYC, Intel Xeon).", "r²SCAN relaxation, 127 runs (164 atoms): 110 to 740 s each on 16 vCPUs (AMD EPYC, Intel Xeon).", "HSE06 single point, 4 runs (164 atoms): 589 to 679 s each on 16 vCPUs (AMD EPYC)."]}